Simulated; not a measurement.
{"formula": "HfZrSn4", "space_group": "Amm2", "property": "optical response and colour of a metal", "method": {"name": "r²SCAN", "program": "dft", "known_error": "In our tests on 21 metals, its reflectance near 633 nm missed the measured one by 4 percentage points in the median, but by 19 to 28 in copper, TiN and AuAl₂, and in an earlier test by 38 in VN."}, "notes": ["The spectrum is that of independent particles, without local fields or spin–orbit coupling. The free electrons' damping isn't calculated, but taken as 0.1 eV. The transitions between bands are smeared by 0.1 eV, and their lifetimes, which would smooth peaks and dips, are left out.", "A reflectance is a flat surface's at normal incidence, and the colour is that of its mirror reflection in daylight. They and ε are means over polarisations. The film is free-standing and has that mean ε, and the sunlight is AM1.5G. The sphere is far smaller than the wavelength, and a value for a range is a mean over photon energy.", "The lowest plasmon is taken as the first energy at which ε₁ rises through zero with an ε₂ under 2, or under 5 if that zero is sharp. The strongest peak of energy loss can lie far higher. Over 8 eV ε₁ often grazes zero, so the plasmon can be many eV wide, and another zero could have counted. Its energy hasn't been tested against measurement."], "structure": {"cell": {"a": 4.198, "b": 4.141, "c": 15.818}, "sites": [["Hf", "2a", 0, 0, 0], ["Zr", "2b", 0.5, 0, 0.2077], ["Sn", "2a", 0, 0, 0.3545], ["Sn", "2a", 0, 0, 0.6687], ["Sn", "2b", 0.5, 0, 0.5369], ["Sn", "2b", 0.5, 0, 0.8544]], "relaxed_in": "r²SCAN", "starting_structure": "a calculated one from the Open Quantum Materials Database"}, "values": {"unscreened_plasma_energy_of_free_electrons_eV": 3.29, "least_unscreened_plasma_energy_over_polarisations_eV": 2.13, "polarisation_of_plasmon_and_onset": "along a", "lowest_plasmon_eV": 15.1, "interband_onset_eV": null, "reflectance_percent": {"450 nm": 55, "550 nm": 55, "633 nm": 55, "650 nm": 56}, "permittivity_at_633_nm": {"ε1": 5.9, "ε2": 27}, "interband_ε2": {"0.5 eV": 53, "0.75 eV": 41, "1 eV": 31, "1.25 eV": 31, "1.5 eV": 29, "2 eV": 26, "3 eV": 23, "5 eV": 13}, "colour_CIELAB": {"L*": 79, "a*": 0, "b*": -1, "C*": 1}, "sunlight_absorbed_by_an_opaque_piece_percent": 42, "daylight_through_a_10_nm_film_percent": 17, "width_of_hyperbolic_range_eV": 0.0, "absorption_of_a_small_sphere_in_water_um2_per_um3": {"400 to 700 nm": 10, "700 to 1350 nm": 4.0}, "mean_interband_ε2_from_800_to_2500_nm": 35}, "ground_state": {"method": "r²SCAN", "program": "dft", "energy_above_hull_meV_per_atom": 37, "magnetic_order": "none"}, "notes_on_the_results": {"notes": ["The free electrons' plasma energy is 3.29 eV (3.8 along a, 3.7 along b and 2.1 along c). The plasmon is given for light polarised along a, where the crystal conducts best. That polarisation's ε₁ first rises through zero at 0.94 eV, but with an ε₂ of 35 that is too damped to count as a plasmon. The lowest zero that is sharp, or has little loss, is the plasmon at 15.10 eV.", "For light polarised along a, the ε₂ of the transitions between bands is already over 1 at 0.3 eV, the lowest energy that is looked at, so no onset is given. A clear window, in which it stays under 1 just above the plasmon, is looked for only where the plasmon lies under 5 eV.", "At 633 nm, depending on the polarisation, it reflects 51% along a, 54% along b and 60% along c, a contrast of 9 points.", "The absorption of a small sphere of it in water has no strong, clear peak between 0.5 and 5 eV, but rises to 38 μm² per μm³ by 5 eV. The sphere's plasmon needs ε₁ near −3.5 and a small ε₂.", "From 0.33 eV to 1.16 eV, ε₁ is negative for one polarisation and positive for another, and that is the widest of several such stretches. But to count as hyperbolic it has to be larger in size than ε₂ in both, and no such range is 0.05 eV wide. Within that stretch it comes nearest at 0.50 eV, where ε is −30 + 62i along a, −20 + 92i along b and 15 + 28i along c."]}, "run_times": {"this_property": ["r²SCAN single point with independent-particle optics (6 atoms, 540 k-points, 270-point k-mesh for the optics, 98 bands, k·p interpolation between the k-points): 88 s on 4 vCPUs (AMD EPYC)."]}}